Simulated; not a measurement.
{"formula": "KH3Se2O8", "space_group": "P2_1/c", "property": "point defect", "of": {"defect": "interstitial Li"}, "method": {"name": "r²SCAN supercell at one k-point, searched from several starting structures in PBEsol, corrected for its size, and set against HSE06's band edges", "program": "VASP 6.6.1, with our DFT code for the band edges and the permittivity, and pydefect 0.10.1 for the correction"}, "notes": ["Charges from +1 to −1 were calculated, in a supercell of 112 atoms whose images lie 9.4 Å apart. There, at one mean-value k-point, away from Γ, VASP relaxed seven defect structures with PBEsol, and then, with r²SCAN, the best at each charge that the defect held. A relaxation stops, often at its first step in the second functional, once it is predicted to gain under 4 meV more in the first or 8 meV in the second, and that gain is counted. One that runs out of steps may have up to 50 meV left. The size correction (after Kumagai and Oba) uses a static permittivity of 4.6 to 5.8 by axis.", "Only its likeliest places were calculated, so a lower one may have been missed. Only the nearest neighbours are listed, so longer bonds may be left out. HSE06 often makes so wide a gap too narrow, by a few tenths of an eV or, in the widest, by over 2 eV, so levels may lie further from one edge or both than is given, and one just inside the true gap may be missed. The edges' error also passes into the formation energies of charged states, and of those with a shallow or localised carrier.", "The remaining notes are on the crystal's structure and ground state.", "The gap in r²SCAN is typically 20 to 30% too narrow, by our tests."], "caution": "Some of these results are doubtful; see the notes after them.", "values": {"host_band_gap_eV": 5.83, "stable_charges": [1], "further_charges_may_be_stable": true, "transition_levels": [], "formation_energy_with_fermi_level_at_valence_band_top_eV": {"+1": -1.65}, "formation_energy_with_fermi_level_in_mid_gap_eV": 1.26, "growth_for_these_energies": {"chemical_potentials_from_elements_at_0_K_eV": {"Li": -4.43}, "in_equilibrium_with": ["solid SeO₂ from the Materials Project", "solid Li₂SeO₄ from the Materials Project"]}}, "structure": {"cell": {"a": 7.87, "b": 11.998, "c": 8.688, "beta": 111.07}, "sites": [["K", "4e", 0.1343, 0.2473, 0.0471], ["H", "4e", 0.2288, 0.5744, 0.4996], ["H", "4e", 0.2602, 0.6254, 0.8465], ["H", "4e", 0.3504, 0.571, 0.2029], ["Se", "4e", 0.0564, 0.4996, 0.2549], ["Se", "4e", 0.4315, 0.7163, 0.0763], ["O", "4e", 0.0485, 0.62, 0.7645], ["O", "4e", 0.0697, 0.1095, 0.278], ["O", "4e", 0.192, 0.0041, 0.649], ["O", "4e", 0.1933, 0.4964, 0.4625], ["O", "4e", 0.2497, 0.7098, 0.5442], ["O", "4e", 0.3782, 0.2206, 0.8802], ["O", "4e", 0.3975, 0.6345, 0.9066], ["O", "4e", 0.46, 0.626, 0.2347]], "relaxed_in": "r²SCAN", "starting_structure": "a measured one from the Crystallography Open Database"}, "ground_state": {"method": "r²SCAN", "program": "our DFT code", "energy_above_hull_meV_per_atom": 2, "magnetic_order": "none"}, "notes_on_the_results": {"notes": ["Aligned by the mean electrostatic potential, HSE06's valence-band top lies 0.84 eV below r²SCAN's, and its conduction-band bottom 0.51 eV above r²SCAN's, whose gap is 4.48 eV with the supercell's settings. Unless it is said below, a deep level stays put while those edges move, so its depth changes by that edge's shift.", "At a charge of +1, it has 4 O at 1.98 to 2.16 Å. At a charge of −1, it has 4 O at 1.85 to 2.13 Å, and one H atom has moved 2.0 Å off its site.", "By these energies the crystal can't form from H₂ and O₂ at 1000 K and 1 bar (−0.71 eV for H and −1.10 eV for O), so the growth that needs the least of those gases is taken, whether or not it is the best. From its element at 0 K, whatever else that would form, it costs 4.44 eV less.", "The following capture's numbers are only for information, and aren't settled, since the energy of one of its two charges isn't. At a charge of −1 the defect can capture a hole from the valence-band top, which frees 3.21 eV. The atoms then move, by 5.6 amu^½ Å in mass-weighted distance, and give 1.25 eV to phonons, so the emission peaks at 1.95 eV. Of that relaxation, 0.31 eV is the correction for the cell's size, mostly for the ions' polarisation beyond it. The motion and its forces are only those within the cell. By the forces that set off that motion, the phonons' mean energy is 77 meV, and so the Huang–Rhys factor is 16. That makes the band 0.73 eV wide at half its height in the cold, and 0.77 eV at 300 K. The two states' parabolas cross 0.76 eV up, which is the classical barrier to capture without light. Any error in HSE06's gap passes into these energies. This capture is at the level (0/−1), 3.21 eV above the valence-band top and 2.62 eV below the conduction-band bottom. That isn't among the levels above, since the state at a charge of 0 misses being stable by 0.33 eV where it comes nearest. In that state, with one unpaired electron and 82% of the atoms' spin on two O and one Se, it has 4 O at 1.95 to 2.08 Å, and one H atom has moved 1.7 Å off its site.", "At a charge of −1 the defect has more electrons than its kind usually holds. The extra electrons may be trapped on the host's atoms beside it, and no run shows whether they would be lower if trapped far away.", "At a charge of −1, but for the move of the conduction-band bottom to HSE06's, electrons are bound hardly more deeply than in the perfect crystal, if at all, and may lie on the host. So that charge isn't counted. Whether a charge more negative than +1 is stable isn't known, since that turns on an energy that this method can't give.", "These numbers aren't settled, and are only for information. With the Fermi level at the valence-band top, the formation energy came out at 2.21 eV at a charge of 0 and 5.42 eV at −1. Counted from the valence-band top, the runs put the level (+1/−1) at 3.54 eV.", "With the Fermi level less than 1.65 eV above the valence-band top its energy is below zero, so it would form until it had pushed the Fermi level back."], "on_the_method": {"known_error": "This sort of defect wasn't checked systematically, but donors' levels deeper than 0.1 eV were 0.4 eV from measured ones on average, and anion vacancies' 0.6 eV; formation energies were 0.5 eV off for Schottky and Frenkel pairs, nearly all in halides, and a like calculation of neutral oxygen vacancies was 0.8 eV off."}}, "run_times": {"this_property": ["Our DFT code, r²SCAN single point (56 atoms, 12 k-points): 16 s on 16 vCPUs (Intel Xeon).", "Our DFT code, HSE06 single point with band energies (56 atoms, 8 k-points, bands at 1 k-point): 4.1 min on 32 vCPUs (Intel Xeon).", "Our DFT code, r²SCAN single point with band energies (56 atoms, 24 k-points, bands at 4 k-points): 23 s on 16 vCPUs (Intel Xeon).", "Our DFT code, r²SCAN DFPT Γ-point phonons, permittivity and Born charges with their ground state (56 atoms, 12 k-points, further k-points of its own for the field's response): 4.4 min on 16 vCPUs (Intel Xeon).", "pydefect, finite-size charge corrections, 9 runs: 2 to 4 s each on 4 vCPUs, summing to 21 s.", "Its runs, timed or not, include those on the perfect crystal, and any on an element, but not those behind its hull of competing phases."]}}